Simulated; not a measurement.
{"formula": "Gd3InS6", "space_group": "Pnnm", "property": "relaxed structure and formation energy", "method": {"name": "r²SCAN", "program": "dft", "known_error": "On compounds other than oxides and halides in our tests, it missed measured formation enthalpies by 0.06 eV per atom and volumes by 1.6% on average. Its competing phases and elements may have used any of our builds. Put on one zero, their energies agreed within 0.13 meV per atom in nine of ten, but about one magnetic run in fifty ended in another state."}, "notes": ["A learned potential took the relaxation's first steps, and DFT finished it. No distortion of lower symmetry was looked for, except any that an order of spins or orbitals brings, so the crystal may be unstable against one.", "The hull is built from a list of measured and predicted phases of these elements, in the same method. Most of those were relaxed by a learned potential and then loosely by DFT, which in a few left the potential's cell as it was.", "A label such as Gd1 counts that element's sites, in the structure's order.", "Our list of phases has no other structure of this formula, so none was compared.", "The gap in r²SCAN is typically 20 to 30% too narrow, by our tests.", "r²SCAN can choose the wrong magnetic order, or give one to a crystal that really has none."], "values": {"formation_energy_eV_per_atom": -1.966, "energy_above_hull_meV_per_atom": 0, "cohesive_energy_eV_per_atom": 5.18, "band_gap_eV": 1.38, "gap_is_direct": true, "least_direct_gap_eV": 1.38, "density_g_per_cm3": 5.91, "volume_Å3_per_atom": 21.87, "magnetic_order": "antiferromagnetic", "kind_of_order_is_decided_in_this_method": true, "net_moment_μB_per_formula_unit": 0.0, "dimensions_of_bonding": 3, "is_polar": false, "nearest_neighbours_Å": {"In–S": 2.46, "Gd–S": 2.75}, "neighbours": {"Gd1": "8 S at 2.79 to 3.16 Å", "Gd2": "7 S at 2.75 to 2.93 Å", "Gd3": "8 S at 2.81 to 2.94 Å", "In1 and In2": "6 S at 2.46 to 2.73 Å", "S1 and S3": "5 Gd at 2.77 to 3.06 Å", "S2": "1 In at 2.46 Å and 3 Gd (1 at 2.75 and 2 at 2.81 Å)", "S4": "1 In at 2.62 Å and 4 Gd (2 at 2.85 and 2 at 2.98 Å)", "S5 and S6": "2 In at 2.61 to 2.73 Å and 3 Gd at 2.86 to 3.16 Å"}, "shortest_distances_of_other_pairs_Å": {"Gd–Gd": 3.79, "Gd–In": 3.81, "In–In": 3.88}, "lowest_mixture_of_other_formulas": [{"formula": "Gd2S3", "space_group": "Pnma", "share_of_atoms": 0.75, "formation_energy_eV_per_atom": -2.356, "structure_is_from": "the Materials Project"}, {"formula": "In2S3", "space_group": "I4_1/amd", "share_of_atoms": 0.25, "formation_energy_eV_per_atom": -0.767, "structure_is_from": "the Materials Project"}], "energy_above_that_mixture_meV_per_atom": -7}, "structure": {"cell": {"a": 13.612, "b": 16.55, "c": 3.884}, "sites": [["Gd", "4g", 0.2481, 0.1068, 0], ["Gd", "4g", 0.311, 0.8541, 0], ["Gd", "4g", 0.4602, 0.2764, 0], ["In", "2a", 0, 0, 0], ["In", "2c", 0, 0.5, 0], ["S", "4g", 0.1116, 0.2535, 0], ["S", "4g", 0.1122, 0.8837, 0], ["S", "4g", 0.1823, 0.713, 0], ["S", "4g", 0.1908, 0.4798, 0], ["S", "4g", 0.4048, 0.585, 0], ["S", "4g", 0.4799, 0.1042, 0]], "relaxed_in": "r²SCAN", "before_relaxation": {"source": "a calculated one from the Materials Project", "space_group": "Pnnm", "cell": {"a": 13.602, "b": 16.562, "c": 3.886}, "sites": [["Gd", "4g", 0.2485, 0.1066, 0], ["Gd", "4g", 0.3114, 0.8542, 0], ["Gd", "4g", 0.46, 0.2765, 0], ["In", "2a", 0, 0, 0], ["In", "2c", 0, 0.5, 0], ["S", "4g", 0.1112, 0.2537, 0], ["S", "4g", 0.1124, 0.8839, 0], ["S", "4g", 0.1822, 0.7132, 0], ["S", "4g", 0.191, 0.4795, 0], ["S", "4g", 0.4047, 0.5851, 0], ["S", "4g", 0.4792, 0.1041, 0]]}}, "notes_on_the_results": {"notes": ["Through its 8 S, Gd1 shares faces with 3 Gd, edges with 5 Gd and 3 In, and corners with 5 Gd and 2 In. Through its 7 S, Gd2 shares a face with 1 Gd, edges with 7 Gd and 2 In, and corners with 5 Gd and 1 In. Through its 8 S, Gd3 shares faces with 4 Gd, edges with 4 Gd and 2 In, and corners with 4 Gd and 2 In. Through its 6 S, In1 shares edges with 6 Gd and 2 In, and corners with 6 Gd. Through its 6 S, In2 shares edges with 8 Gd and 2 In, and corners with 4 Gd.", "The formation energy is relative to ferromagnetic hcp Gd, tetragonal In and orthorhombic S₈.", "The relaxed crystal is itself among the listed phases, one from the Materials Project, and the Materials Project or the COD lists a sample in its space group.", "The band gap is direct, at Γ."]}, "run_times": {"relaxation_and_ground_state": ["The learned potential PET-OMat, first guess at the structure, which DFT may not use (40 atoms): 9 s on 4 vCPUs (AMD EPYC).", "r²SCAN single point, 64 runs (spin-polarised): from 16 s (40 atoms, 12 k-points, light settings) to 88 s (40 atoms, 60 k-points) on 16 vCPUs (AMD EPYC), summing to 28 min.", "r²SCAN relaxation (40 atoms, 12 k-points, spin-polarised, 6 steps): 48 s on 16 vCPUs (AMD EPYC).", "r²SCAN single point with band energies, 2 runs (40 atoms, 60 k-points, spin-polarised): 97 s (bands at 13 k-points) and 2.0 min (bands at 34 k-points) on 16 vCPUs (AMD EPYC).", "Together these used 8.6 vCPU-hours."]}}